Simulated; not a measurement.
{"formula": "Ru2CrSb", "space_group": "Fm-3m", "property": "plasma frequency and Fermi velocity", "method": {"name": "r²SCAN", "program": "The DFT code and BoltzTraP2 26.3.1", "known_error": "In our tests on 28 metals, its plasma frequencies missed the measured ones by 13% in the median and were mostly too high, most of all in the magnets Fe and FeSn, at 1.7 and 2.6 times the measured."}, "notes": ["BoltzTraP2 interpolated the bands from 169 irreducible k-points. The sums over the Fermi surface are at 300 K, without spin–orbit coupling, averaged over magnetic domains. The plasma frequency is Drude's, unscreened. All electrons are taken to have one mean free path λ, which isn't calculated. Correlations that make electrons heavier are left out.", "These are the figures of the magnetic order that is given, and can change much with that order.", "The remaining notes are on the crystal's structure and ground state.", "r²SCAN puts the magnetic metals Cr, Fe and Co too low in energy beside many of their compounds, so one that has been made can seem unstable, most of all where that element is among its competing phases.", "r²SCAN can give a metal moments that are too large, or that the real one lacks, and can choose the wrong order."], "caution": "The crystal's structure or ground state is in some doubt; see the notes after the results.", "structure": {"cell": {"a": 6.208}, "sites": [["Ru", "8c", 0.25, 0.25, 0.25], ["Cr", "4a", 0, 0, 0], ["Sb", "4b", 0.5, 0.5, 0.5]], "relaxed_in": "r²SCAN", "starting_structure": "a calculated one from the Alexandria database"}, "values": {"plasma_frequency_eV": 2.62, "rms_fermi_velocity_1e5_m_per_s": 2.22, "resistivity_times_mean_free_path_1e-16_ohm_m2": 17.5}, "ground_state": {"method": "r²SCAN", "program": "dft", "energy_above_hull_meV_per_atom": 4, "magnetic_order": "antiferromagnetic"}, "notes_on_the_results": {"notes": ["On their own k-mesh, these sums have 0.79 states per eV and atom at the Fermi level.", "The remaining notes are on the crystal's structure and ground state.", "In its magnetic order, a distortion strains the crystal by up to 0.2% and shifts atoms by up to 0.03 Å, which is averaged out in the structure that is given."]}, "run_times": {"this_property": ["r²SCAN single point with band energies, 3 runs (8 atoms, 864 k-points, spin-polarised): from 14 s (bands at 88 k-points) to 22 s (bands at 320 k-points) on 16 vCPUs (AMD EPYC), summing to 53 s.", "BoltzTraP2, band interpolation and Boltzmann transport, 2 runs (8 atoms, 14 bands): 6 s (88 irreducible k-points) and 6 s (169 irreducible k-points) on 4 vCPUs (Intel Xeon).", "Together these used 15 vCPU-minutes."]}}